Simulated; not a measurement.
{"formula": "SrB2S4", "space_group": "P2_1/c", "property": "point defect", "of": {"defect": "F on S's site", "site": ["S", "4e", 0.2673, 0.0075, 0.8563]}, "method": {"name": "r²SCAN supercell at one k-point, searched from several starting structures in PBEsol, corrected for its size, and set against HSE06's band edges", "program": "VASP 6.6.1, with our DFT code for the band edges and the permittivity, and pydefect 0.10.1 for the correction", "known_error": "Twenty donors' levels were 0.15 eV from measured ones on average, but the seven deeper than 0.1 eV were 0.4 off and the worst 1.4; formation energies were 0.5 eV off for Schottky and Frenkel pairs, nearly all in halides, and a like calculation of neutral oxygen vacancies was 0.8 eV off."}, "notes": ["The remaining notes are on the crystal's structure and ground state.", "The gap in r²SCAN is typically 20 to 30% too narrow, by our tests."], "caution": "Some of these results are doubtful; see the notes after them.", "structure": {"cell": {"a": 6.512, "b": 14.204, "c": 6.12, "beta": 109.98}, "sites": [["Sr", "4e", 0.1889, 0.1032, 0.3043], ["B", "4e", 0.2709, 0.7278, 0.8202], ["B", "4e", 0.4657, 0.5839, 0.5689], ["S", "4e", 0.0857, 0.7389, 0.0062], ["S", "4e", 0.2673, 0.0075, 0.8563], ["S", "4e", 0.3708, 0.5998, 0.8301], ["S", "4e", 0.4724, 0.1957, 0.0609]], "relaxed_in": "r²SCAN", "starting_structure": "a measured one from the Crystallography Open Database"}, "values": {"host_band_gap_eV": 3.83, "stable_charges": [1, -1], "transition_levels": [{"charges": "+1/-1", "above_valence_band_eV": 2.02, "below_conduction_band_eV": 1.8}], "formation_energy_with_fermi_level_at_valence_band_top_eV": {"+1": -0.46, "0": 1.99, "-1": 3.58}, "formation_energy_with_fermi_level_in_mid_gap_eV": 1.45, "growth_for_these_energies": {"favours_the_defect": "most", "chemical_potentials_from_elements_at_0_K_eV": {"F": -4.18, "S": -0.71}, "in_equilibrium_with": ["solid B₆S from our own calculations", "solid SrF₂ from the Materials Project", "solid Sr(BF₄)₂"]}, "capture_of_a_carrier": {"charge_before": 0, "captures": "electron", "zero_phonon_line_eV": 2.24, "relaxation_energy_eV": 2.17, "mean_phonon_energy_meV": 13, "huang_rhys_factor": 164.6, "classical_barrier_to_nonradiative_capture_eV": 0.0, "emission_peak_if_radiative_eV": null, "emission_width_at_300_K_eV": null}}, "ground_state": {"method": "r²SCAN", "program": "our DFT code", "energy_above_hull_meV_per_atom": 0, "magnetic_order": "none"}, "notes_on_the_results": {"notes": ["Charges from +1 to −1 were calculated, in a supercell of 84 atoms whose images lie 10.3 Å apart. There, at one mean-value k-point, away from Γ, VASP relaxed 13 defect structures with PBEsol, and then, with r²SCAN, the best at each charge that the defect held. A relaxation stops, often at its first step in the second functional, once it is predicted to gain under 4 meV more in the first or 8 meV in the second, and that gain is counted. One that runs out of steps may have up to 50 meV left. The size correction (after Kumagai and Oba) uses a static permittivity of 8.4 to 10.9 by axis. Of three sites it is on the one that is lowest at a charge of +1, by 0.12 and 0.18 eV in PBEsol. Its other charges were started only there, and on another site its levels may differ. Of the four sites that S has, only three were calculated.", "Aligned by the mean electrostatic potential, HSE06's valence-band top lies 0.42 eV below r²SCAN's, and its conduction-band bottom 0.27 eV above r²SCAN's, whose gap is 3.13 eV with the supercell's settings. Unless it is said below, a deep level stays put while those edges move, so its depth changes by that edge's shift.", "The level (+1/−1) takes more than one electron at once (negative U), and there the charge 0 lies 0.43 eV higher.", "At a charge of +1, it has 1 B at 1.44 Å, where S had 2 B at 1.97 Å (of which 1 B is now 2.81 Å away), and lies 0.7 Å off the site. At a charge of −1, it has 2 Sr at 2.30 to 2.34 Å, where S had 2 B at 1.97 Å (of which 2 B are now 3.09 to 3.13 Å away), and lies 1.3 Å off the site.", "At a charge of 0 the defect can capture an electron from the conduction-band bottom, which frees 2.24 eV. The atoms then move, by 12.5 amu^½ Å in mass-weighted distance, and give 2.17 eV to phonons, so the emission peaks at 0.07 eV. Of that relaxation, 0.05 eV is the correction for the cell's size, mostly for the ions' polarisation beyond it. The motion and its forces are only those within the cell. By the forces that set off that motion, the phonons' mean energy is 13 meV, and so the Huang–Rhys factor is 165. That makes the band 0.40 eV wide at half its height in the cold, and 0.80 eV at 300 K. The two states' parabolas cross 0.00 eV up, which is the classical barrier to capture without light. Any error in HSE06's gap passes into these energies. This capture is at the level (0/−1), 1.59 eV above the valence-band top and 2.24 eV below the conduction-band bottom. That isn't among the levels above, since the state at a charge of 0 misses being stable by 0.43 eV where it comes nearest. In that state, with one unpaired electron and 60% of the atoms' spin on one B, it has 1 B at 1.44 Å, where S had 2 B at 1.97 Å (of which 1 B is now 3.07 Å away), and lies 0.6 Å off the site, and one B atom has moved 0.8 Å away from the defect's site. Stiff modes rule the phonons' mean energy, so the Huang–Rhys factor is a lower bound. By these energies so much of what the capture frees goes to phonons that it would hardly give light, so its peak and width are only for information. The electron is taken from its band's edge, though by this method it first traps itself in this crystal, by 0.72 eV, which would lower the zero-phonon line by as much. In our tests in GaN, this method's emission peaks were 0.15 to 0.9 eV too low.", "F₂ is taken as no richer than at 1000 K and 1 bar, and all else is at 0 K. With the Fermi level less than 0.46 eV above the valence-band top, or less than 0.24 eV below the conduction-band bottom, its energy is below zero, so it would form until it had pushed the Fermi level back.", "Only the nearest neighbours are listed, so longer bonds may be left out. HSE06 often makes so wide a gap too narrow, by a few tenths of an eV or, in the widest, by over 2 eV, so levels may lie further from one edge or both than is given, and one just inside the true gap may be missed. The edges' error also passes into the formation energies of charged states, and of those with a shallow or localised carrier."]}, "run_times": {"this_property": ["Our DFT code, r²SCAN single point (28 atoms, 20 k-points): 17 s on 4 vCPUs (AMD EPYC).", "Our DFT code, HSE06 single point with band energies (28 atoms, 12 k-points, bands at 1 k-point): 1.8 min on 16 vCPUs (AMD EPYC).", "Our DFT code, r²SCAN single point with band energies (28 atoms, 40 k-points, bands at 4 k-points): 12 s on 16 vCPUs (AMD EPYC).", "Our DFT code, r²SCAN DFPT Γ-point phonons, permittivity and Born charges with their ground state (28 atoms, 20 k-points, 80-point k-mesh for the density and further k-points of its own for the field's response): 2.5 min on 16 vCPUs (AMD EPYC).", "pydefect, finite-size charge corrections, 14 runs: 3 to 4 s each on 4 vCPUs (AMD EPYC), summing to 44 s.", "Its runs, timed or not, include those on the perfect crystal, and any on an element, but not those behind its hull of competing phases."]}}